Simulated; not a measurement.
{"formula": "CaNb2O6", "space_group": "Pbcn", "property": "the electronic and static permittivities, Born charges and optical vibrations at Γ", "method": {"name": "the dielectric response, starting from the crystal as relaxed in LDA", "program": "our DFT code", "run_in": "LDA", "as_run": ["Our DFT code calculated the response to a field and the vibrations at Γ by perturbation theory in LDA, for the relaxed crystal."], "by_quantity": ["birefringence: LDA, of the electrons alone, at long wavelengths; in size", "refractive index: LDA, of the electrons alone, at long wavelengths"], "in_general": "Perturbation theory gives the electronic permittivity and, except in most magnets, the Born charges. Where it can't take the ground state's functional, another stands in. Harmonic vibrations give the ions' part. Against measurements, r²SCAN's electronic permittivity was typically 5% off (HSE06's 2%), at worst 31% high or 66% low, and the top frequency 3%. Across 120 crystals, r²SCAN's static permittivity was typically 4% off below 20, and 21% above. Our DFT code gives the electrons' response and force constants. A repeat uses VASP. Our own scripts take slopes where runs give only forces or Berry phases, impose symmetry and sum rules, find the modes, and apply Gonze and Lee's formulas."}, "notes": ["Our DFT code calculated the response to a field and the vibrations at Γ by perturbation theory in LDA, for the relaxed crystal."], "structure": {"cell": {"a": 14.827, "b": 5.639, "c": 5.148}, "sites": [["Ca", "4c", 0, 0.2258, 0.25], ["Nb", "8d", 0.1646, 0.3125, 0.6947], ["O", "8d", 0.0882, 0.0897, 0.5882], ["O", "8d", 0.0973, 0.433, 0.9842], ["O", "8d", 0.242, 0.3641, 0.3705]], "relaxed_in": "LDA", "starting_structure": "a measured one from the Crystallography Open Database"}, "values": {"electronic_permittivity": 4.85, "static_permittivity": 18.8, "refractive_index": 2.201, "birefringence": 0.123, "lowest_optical_vibration_at_Γ_in_cm⁻¹": 63, "highest_vibration_at_Γ_without_the_longitudinal_shift_in_cm⁻¹": 905, "highest_vibration_at_Γ_with_the_longitudinal_shift_in_cm⁻¹": 905}, "notes_on_the_results": {"notes": ["Electronic permittivity ε∞, with the ions held: 4.64 along a, 4.72 along b and 5.18 along c, with a mean of 4.85. Well below the gap and above the vibrations, the mean gives a refractive index of 2.201, and the birefringence is 0.123.", "Born charges in e, as means over directions: Ca +2.94 (principal values +2.48, +2.52 and +3.81), Nb +5.70 (principal values +4.59, +5.85 and +6.64), O1 −2.11 (principal values −3.73, −1.51 and −1.09), O2 −2.54 (principal values −4.12, −2.16 and −1.34), O3 −2.51 (principal values −4.45, −2.26 and −0.83).", "Static permittivity, with the ions free and the cell held: 18.1 along a, 16.2 along b and 22.1 along c, with a mean of 18.8. Of the 13.9 that the ions add to the mean, 2.33 comes from the vibration at 277 cm⁻¹ (kinetic energy 68% O, 18% Nb and 13% Ca), 2.00 from that at 254 cm⁻¹ (51% O and 40% Nb) and 1.34 from that at 130 cm⁻¹ (57% O and 37% Ca). The lowest vibration that adds 0.1 or more is at 105 cm⁻¹ (49% O, 33% Nb and 18% Ca), and adds 0.44. The polar vibrations' mean frequency, weighted by what each adds and taken over inverse squares, is 220 cm⁻¹.", "Optical vibrations at Γ, without the longitudinal shift, run from 63 to 905 cm⁻¹, and number 105. The lowest one's kinetic energy is 66% Nb and 33% O, and the highest one's 85% O and 15% Nb. With the field that a long polar wave brings, the polar vibrations reach 903 cm⁻¹ at most, so the highest frequency is still the 905 of one that isn't polar."]}, "run_times": {"this_calculation": ["Our DFT code, LDA DFPT Γ-point phonons, permittivity and Born charges with their ground state (36 atoms, 24 k-points, 96-point k-mesh for the field's response in a reduced basis): 9.9 min on 16 vCPUs (Intel Xeon)."]}}